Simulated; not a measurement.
{"formula": "Na4CaP2", "space_group": "R-3m", "property": "effective masses", "method": {"name": "r²SCAN without spin–orbit coupling or phonons, as the bare bands' conductivity masses, averaged over each edge's carriers at 300 K", "program": "The DFT code and BoltzTraP2 26.3.1", "known_error": "In our tests against HSE06 with spin–orbit coupling, r²SCAN's mean masses were 8% off for the electrons of 12 semiconductors and 13% off for the holes of nine, which were mostly too light."}, "notes": ["A carrier's mass is the harmonic mean over directions.", "The distance to the next band is the least at one k-point, among the states within 0.1 eV of the edge.", "Coordinates of k are in the reciprocal axes of the conventional cell.", "The remaining notes are on the crystal's structure and ground state.", "The gap in r²SCAN is typically 20 to 30% too narrow, by our tests."], "structure": {"cell": {"a": 4.788, "c": 23.724}, "sites": [["Na", "6c", 0, 0, 0.1375], ["Na", "6c", 0, 0, 0.3995], ["Ca", "3a", 0, 0, 0], ["P", "6c", 0, 0, 0.2615]], "relaxed_in": "r²SCAN", "starting_structure": "a calculated one from the Open Quantum Materials Database"}, "values": {"electron_mass_mₑ": 0.19, "electron_masses_by_direction_mₑ": {"in the ab plane": 0.21, "along c": 0.16}, "electron_density_of_states_mass_mₑ": 0.18, "effective_density_of_conduction_states_at_300_K_per_cm3": 1.9e+18, "conduction_bottom_at": "Γ", "distance_to_the_next_conduction_band_eV": 1.41, "hole_mass_mₑ": 0.83, "hole_masses_by_direction_mₑ": {"in the ab plane": 2.3, "along c": 0.36}, "hole_density_of_states_mass_mₑ": 2.7, "effective_density_of_valence_states_at_300_K_per_cm3": 1.1e+20, "valence_top_at": "near k = (0.06, 0.06, 0)", "distance_to_the_next_valence_band_eV": 0.06}, "ground_state": {"method": "r²SCAN", "program": "dft", "energy_above_hull_meV_per_atom": 68, "magnetic_order": "none"}, "run_times": {"this_property": ["r²SCAN single point with band energies, 4 runs (7 atoms, 64 k-points): from 5 s (bands at 1 k-point) to 19 s (bands at 156 k-points) on 4 vCPUs (Intel Xeon), summing to 47 s.", "r²SCAN single point with band energies, 3 runs (7 atoms, 64 k-points): from 3 s to 10 s (both of those: bands at 320 k-points) on 16 vCPUs, summing to 17 s.", "BoltzTraP2, band interpolation and Boltzmann transport (7 atoms, 4 bands, 580 irreducible k-points): 22 s on 4 vCPUs (AMD EPYC).", "Together these used 9.1 vCPU-minutes."]}}